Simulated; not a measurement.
{"series": "β-Hydride elimination from vinyl in MH2(vinyl), in the gas", "what_changes": "the central atom, M", "about": "These values are gathered from the members' own records, and the series may have further members that aren't given here. A pair of members is compared in the methods that have both. The methods disagree on it if two put it in opposite orders, each by more than any stated margin, and it's otherwise too close to tell if one is within that margin. Signs are counted likewise. A percentage is null where the mean size is within the margin. Agreement between methods doesn't show that they're right.", "quantities": [{"quantity": "the reaction's enthalpy at 298 K, in kJ/mol", "methods_and_checks": ["Single points, in Gaussian bases, on PBE0-D3(BJ) structures, with shared vibrational and spin–orbit terms. CCSD(T) is in a triple-zeta basis, with MP2's correction to quadruple zeta. A member may never have been made. The check that follows covers only the members that are marked as within it. On 16 measured enthalpies of reductive elimination (of H2, CH4, SiH4 or a halogen, mostly from groups 13 and 14), ωB97M-V is off by a mean of 11 kJ/mol (3.7%), and passes the marks that were set beforehand."], "members": [{"member": "BH2(vinyl)", "ωB97M-V": 206.9, "PBE0-D3(BJ)": 230.2, "r²SCAN-D4": 221.4, "ωB97M(2)": 202.8, "CCSD(T)": 198.3}, {"member": "AlH2(vinyl)", "ωB97M-V": 185.1, "PBE0-D3(BJ)": 204.5, "r²SCAN-D4": 197.1, "ωB97M(2)": 180.0, "CCSD(T)": 177.8}, {"member": "GaH2(vinyl)", "ωB97M-V": 171.5, "PBE0-D3(BJ)": 191.5, "r²SCAN-D4": 183.2, "ωB97M(2)": 169.4, "CCSD(T)": 169.0}, {"member": "InH2(vinyl)", "ωB97M-V": 157.4, "PBE0-D3(BJ)": 176.4, "r²SCAN-D4": 167.7, "ωB97M(2)": 155.6, "CCSD(T)": 155.2}, {"member": "PH2(vinyl)", "ωB97M-V": 150.9, "PBE0-D3(BJ)": 172.1, "r²SCAN-D4": 161.4, "ωB97M(2)": 146.8, "CCSD(T)": 144.1}, {"member": "AsH2(vinyl)", "ωB97M-V": 144.9, "PBE0-D3(BJ)": 165.4, "r²SCAN-D4": 154.9, "ωB97M(2)": 142.4, "CCSD(T)": 139.8}, {"member": "SbH2(vinyl)", "note": "The DFT code warned of the saddle in r²SCAN-D4 (changed spin), so that method's value is less sure.", "ωB97M-V": 148.1, "PBE0-D3(BJ)": 167.8, "r²SCAN-D4": 158.2, "ωB97M(2)": 145.9, "CCSD(T)": 144.3}, {"member": "BiH2(vinyl)", "ωB97M-V": 143.5, "PBE0-D3(BJ)": 163.2, "r²SCAN-D4": 154.6, "ωB97M(2)": 142.2, "CCSD(T)": 140.6}], "agreement": {"margin": 4.0, "all methods": {"on_each_member's_sign": {"agree": 8, "disagree": 0}, "on_each_pair's_order": {"agree": 23, "disagree": 0, "too_close_to_tell": 5}}, "PBE0-D3(BJ) against ωB97M-V": {"on_each_member's_sign": {"agree": 8, "disagree": 0}, "on_each_pair's_order": {"agree": 25, "disagree": 0, "too_close_to_tell": 3}, "mean_difference": 20.3, "mean_absolute_difference_as_percent_of_the_mean_size": 12.4, "mean_absolute_difference_in_changes_between_members_as_percent_of_their_mean_size": 5.8}, "r²SCAN-D4 against ωB97M-V": {"on_each_member's_sign": {"agree": 8, "disagree": 0}, "on_each_pair's_order": {"agree": 24, "disagree": 0, "too_close_to_tell": 4}, "mean_difference": 11.3, "mean_absolute_difference_as_percent_of_the_mean_size": 6.9, "mean_absolute_difference_in_changes_between_members_as_percent_of_their_mean_size": 6.3}, "ωB97M(2) against ωB97M-V": {"on_each_member's_sign": {"agree": 8, "disagree": 0}, "on_each_pair's_order": {"agree": 24, "disagree": 0, "too_close_to_tell": 4}, "mean_difference": -2.9, "mean_absolute_difference_as_percent_of_the_mean_size": 1.8, "mean_absolute_difference_in_changes_between_members_as_percent_of_their_mean_size": 6.2}, "CCSD(T) against ωB97M-V": {"on_each_member's_sign": {"agree": 8, "disagree": 0}, "on_each_pair's_order": {"agree": 23, "disagree": 0, "too_close_to_tell": 5}, "mean_difference": -4.9, "mean_absolute_difference_as_percent_of_the_mean_size": 3.0, "mean_absolute_difference_in_changes_between_members_as_percent_of_their_mean_size": 11.3}}}, {"quantity": "the saddle point's enthalpy over the separate reactants at 298 K, in kJ/mol", "methods_and_checks": ["Single points, in Gaussian bases, on PBE0-D3(BJ) structures, with shared vibrational and spin–orbit terms. CCSD(T) is in a triple-zeta basis, with MP2's correction to quadruple zeta. A member may never have been made. The check that follows covers only the members that are marked as within it. A check on 9 measured activation energies (of β-hydride elimination from alkyls of B, Al and Ga, and of the decay of SiH4, Si2H6 and GeH4) missed its marks, as only 5 gave a saddle in PBE0. With ωB97M-V added for such saddles, 9 of the same cases give one, and ωB97M-V is off by a mean of 10 kJ/mol (6.3%), and most on Si2H6, whose saddle lies under its products. Its changes between like molecules are 83% off, and too few are clear for a verdict."], "members": [{"member": "BH2(vinyl)", "note": "PBE0-D3(BJ) gave no saddle here that could be followed down to both sides, so for this barrier the structures and vibrations of the saddle and the reactants are ωB97M-V's. In enthalpy the saddle lies below the separate products, so parting those takes more than this barrier.", "ωB97M-V": 170.1, "PBE0-D3(BJ)": 167.1, "r²SCAN-D4": 161.9, "ωB97M(2)": 175.4, "CCSD(T)": 178.4}, {"member": "AlH2(vinyl)", "note": "In enthalpy the saddle lies below the separate products, so parting those takes more than this barrier.", "ωB97M-V": 182.5, "PBE0-D3(BJ)": 181.7, "r²SCAN-D4": 169.2, "ωB97M(2)": 186.8, "CCSD(T)": 186.0}, {"member": "GaH2(vinyl)", "ωB97M-V": 203.9, "PBE0-D3(BJ)": 203.9, "r²SCAN-D4": 189.3, "ωB97M(2)": 205.1, "CCSD(T)": 203.9}, {"member": "InH2(vinyl)", "ωB97M-V": 210.0, "PBE0-D3(BJ)": 211.7, "r²SCAN-D4": 197.1, "ωB97M(2)": 210.6, "CCSD(T)": 211.1}, {"member": "PH2(vinyl)", "ωB97M-V": 324.3, "PBE0-D3(BJ)": 311.1, "r²SCAN-D4": 305.8, "ωB97M(2)": 325.0, "CCSD(T)": 323.9}, {"member": "AsH2(vinyl)", "ωB97M-V": 364.9, "PBE0-D3(BJ)": 352.1, "r²SCAN-D4": 347.6, "ωB97M(2)": 366.0, "CCSD(T)": 366.9}, {"member": "SbH2(vinyl)", "note": "The DFT code warned of the saddle in r²SCAN-D4 (changed spin), so that method's value is less sure.", "ωB97M-V": 319.1, "PBE0-D3(BJ)": 299.8, "r²SCAN-D4": 282.1, "ωB97M(2)": 318.3, "CCSD(T)": 297.6}, {"member": "BiH2(vinyl)", "note": "PBE0-D3(BJ) gave no saddle here that could be followed down to both sides, so for this barrier the structures and vibrations of the saddle and the reactants are ωB97M-V's. ", "ωB97M-V": 288.7, "PBE0-D3(BJ)": 274.3, "r²SCAN-D4": 260.1, "ωB97M(2)": 288.1, "CCSD(T)": 275.2}], "agreement": {"margin": 4.0, "all methods": {"on_each_member's_sign": {"agree": 8, "disagree": 0}, "on_each_pair's_order": {"agree": 28, "disagree": 0}}, "PBE0-D3(BJ) against ωB97M-V": {"on_each_member's_sign": {"agree": 8, "disagree": 0}, "on_each_pair's_order": {"agree": 28, "disagree": 0}, "mean_difference": -7.72, "mean_absolute_difference_as_percent_of_the_mean_size": 3.2, "mean_absolute_difference_in_changes_between_members_as_percent_of_their_mean_size": 10.7}, "r²SCAN-D4 against ωB97M-V": {"on_each_member's_sign": {"agree": 8, "disagree": 0}, "on_each_pair's_order": {"agree": 28, "disagree": 0}, "mean_difference": -18.8, "mean_absolute_difference_as_percent_of_the_mean_size": 7.3, "mean_absolute_difference_in_changes_between_members_as_percent_of_their_mean_size": 12.0}, "ωB97M(2) against ωB97M-V": {"on_each_member's_sign": {"agree": 8, "disagree": 0}, "on_each_pair's_order": {"agree": 28, "disagree": 0}, "mean_difference": 1.48, "mean_absolute_difference_as_percent_of_the_mean_size": 0.7, "mean_absolute_difference_in_changes_between_members_as_percent_of_their_mean_size": 2.8}, "CCSD(T) against ωB97M-V": {"on_each_member's_sign": {"agree": 8, "disagree": 0}, "on_each_pair's_order": {"agree": 28, "disagree": 0}, "mean_difference": -2.56, "mean_absolute_difference_as_percent_of_the_mean_size": 2.4, "mean_absolute_difference_in_changes_between_members_as_percent_of_their_mean_size": 12.1}}}]}